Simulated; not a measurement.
{"formula": "VAuGa", "space_group": "P4/nmm", "property": "magnetocrystalline anisotropy and orbital moments", "method": {"name": "r²SCAN with spin–orbit coupling, in the projected form, by second variation, summed by tetrahedra", "program": "dft", "known_error": "On 20 ferromagnetic metals in our tests, given their measured structures and orders, it had the measured easy direction for 16 and the anisotropy constant within a factor of two for 10, but another order can reverse its sign. r²SCAN has no unique form for spins that can tilt. On 60 random magnets with small cells, in the DFT code but with smearing, older PAW data and coarser k-meshes, the spin–orbit part in its multicollinear form, which we trust less, differed from the projected form's by a median of 21%, and had the other sign for 6. In the projected form, second variation came within 10% of self-consistent runs for 56 of the 58 of those that had both."}, "notes": ["In the calculated order, spins are opposed in all of the V–V pairs at 2.57 Å and in none at 3.21 Å. The real crystal's pattern can be another.", "The anisotropy is for 0 K, and includes the dipolar energy. We haven't tested the orbital moments against measurements."], "caution": "Some of these results are doubtful; see the notes after them.", "structure": {"origin_choice": 2, "cell": {"a": 3.209, "c": 9.017}, "sites": [["V", "2c", 0.25, 0.25, 0.0664], ["Au", "2c", 0.25, 0.25, 0.3876], ["Ga", "2c", 0.25, 0.25, 0.7721]], "relaxed_in": "r²SCAN", "starting_structure": "a calculated one from the Alexandria database"}, "values": {"anisotropy_constant_MJ_per_m3": 0.039, "anisotropy_energy_meV_per_magnetic_atom": 0.011, "easy_axis": "c", "direction_is_clear_of_the_k_point_error": false, "orbital_moments_μB": {"spins along c": {"V": -0.014, "Au": 0.001}, "spins along a": {"V": -0.026, "Au": 0.006}}}, "ground_state": {"method": "r²SCAN", "program": "dft", "energy_above_hull_meV_per_atom": 40, "magnetic_order": "antiferromagnetic"}, "notes_on_the_results": {"notes": ["Spin–orbit coupling is added to the collinear state by second variation. In r²SCAN the spin moments within atomic spheres are V ±1.37 μB.", "The easy axis comes out as c. Spins at right angles to it, along a, cost 0.011 meV per magnetic atom more, so K = 0.039 MJ/m³, to within about 0.274 from the k-points and how they are summed. K is too near its error, so which direction is easier isn't settled.", "In meV per magnetic atom, the energy along a less that along c is made of +0.007 from spin–orbit coupling in second variation with smearing, +0.010 from removing the smearing and −0.006 from the dipolar fields between the atoms (without a sample's shape). Half the change in each element's spin–orbit energy is V −0.083, Au +0.084, Ga −0.033. That splits what two elements cause together equally between them, and would add up to the first part if second order were exact. Here the shares add up to −0.033, which is far from it, so they are at best a rough guide to which element causes the anisotropy.", "Orbital moments are means over a site's atoms, projected on orthogonalised (Löwdin) atomic orbitals, in second variation, and positive where parallel to the atom's spin.", "The elements' parts nearly cancel, so second variation may be far off a self-consistent result.", "The dipolar part is summed over the spin density of the run without spin–orbit coupling. It leaves out each atom's field on itself, taking an atom to be all the points that lie nearest to it.", "In its projected form, r²SCAN sees the spin density only along the direction that is being tested, so a tilt of the spins away from that direction has no exchange field.", "By the DFT code's own check, second variation's spin–orbit part may be off even in sign, through terms of higher order in the coupling or too coarse a k-mesh.", "The finest k-mesh has 11,664 points. The directions' energies are summed on it by tetrahedra, which have no smearing but converge more slowly with the k-mesh. The density, the spin and orbital moments and the elements' shares have a Gaussian smearing of 0.1 eV. The PAW data and the cutoff, of 462 eV, are the defaults of the DFT code.", "The remaining notes are on the crystal's structure and ground state.", "Only some starts reach its moments, and DFT often gives such a metal moments that the real one lacks, so this one's may not be real.", "Against the structure on which the magnetic orders were first compared, the lowest one's relaxation strains the crystal by up to 1.2%."]}, "run_times": {"this_property": ["r²SCAN single point (6 atoms, 432 k-points, spin-polarised): 20 s on 4 vCPUs (Intel Xeon).", "NumPy and SciPy, dipolar sum over the spin density: 2 s on 4 vCPUs (Intel Xeon).", "r²SCAN single point with force-theorem magnetic anisotropy, continued from the converged state, 2 runs (6 atoms, 432 k-points, spin-polarised): 1.8 min (3,456-point k-mesh for the non-self-consistent bands) and 3.9 min (11,664-point k-mesh for the non-self-consistent bands) on 4 vCPUs (Intel Xeon).", "Together these used 24 vCPU-minutes."]}}